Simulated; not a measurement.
{"formula": "LuAlO3", "space_group": "Pnma", "property": "shifts of the vibrations at Γ with pressure", "method": {"name": "harmonic modes at Γ, from force constants by perturbation theory in r²SCAN, in cells with 2% less and more volume, with the shape and atoms relaxed", "program": "The DFT code, with our own scripts for the modes and their slopes", "known_error": "In our tests on 14 insulators without moments, half of 62 measured slopes, all under 10 cm⁻¹ per GPa, were met within 0.4, and nine in ten within 1.1."}, "notes": ["A Grüneisen parameter is −d ln ν/d ln V, and a slope is that times the frequency over the bulk modulus, both at zero pressure and 0 K.", "In our tests, two codes' Grüneisen parameters differed by up to 0.15 for lines above 170 cm⁻¹, and mostly by up to 0.4 for those from 90 to 150, and none under 90 was compared. For a line near 90 cm⁻¹ that pressure softens fast, they were −5.9 and −4.4.", "Polar modes are taken at their transverse frequencies.", "The remaining notes are on the crystal's structure and ground state.", "The gap in r²SCAN is typically 20 to 30% too narrow, by our tests."], "caution": "The crystal's structure or ground state is in some doubt; see the notes after the results.", "structure": {"cell": {"a": 5.33, "b": 7.307, "c": 5.094}, "sites": [["Lu", "4c", 0.0632, 0.25, 0.484], ["Al", "4a", 0, 0, 0], ["O", "4c", 0.471, 0.25, 0.5971], ["O", "8d", 0.2007, 0.5504, 0.6992]], "relaxed_in": "r²SCAN", "starting_structure": "a calculated one from the Materials Project"}, "values": {"highest_mode_slope_cm-1_per_GPa": 4.9, "highest_mode_gruneisen_parameter": 1.49, "least_gruneisen_parameter_of_modes_from_50_cm-1": 0.67, "modes": [{"frequency_cm-1": 97, "symmetry": "Au", "allowed_in": "neither Raman nor infrared", "gruneisen_parameter": 2.1, "slope_cm-1_per_GPa": 0.9, "kinetic_energy_and_motion": "Lu 94%"}, {"frequency_cm-1": 117, "symmetry": "B2g", "allowed_in": "Raman", "gruneisen_parameter": 1.3, "slope_cm-1_per_GPa": 0.7, "kinetic_energy_and_motion": "Lu 98%"}, {"frequency_cm-1": 117, "symmetry": "Ag", "allowed_in": "Raman", "gruneisen_parameter": 1.0, "slope_cm-1_per_GPa": 0.5, "kinetic_energy_and_motion": "Lu 98%"}, {"frequency_cm-1": 122, "symmetry": "B3u", "allowed_in": "infrared", "gruneisen_parameter": 1.7, "slope_cm-1_per_GPa": 0.9, "kinetic_energy_and_motion": "Lu 91%"}, {"frequency_cm-1": 133, "symmetry": "B1u", "allowed_in": "infrared", "gruneisen_parameter": 1.4, "slope_cm-1_per_GPa": 0.8, "kinetic_energy_and_motion": "Lu 91%"}, {"frequency_cm-1": 136, "symmetry": "B3g", "allowed_in": "Raman", "gruneisen_parameter": 2.2, "slope_cm-1_per_GPa": 1.4, "kinetic_energy_and_motion": "Lu 98%"}, {"frequency_cm-1": 144, "symmetry": "Ag", "allowed_in": "Raman", "gruneisen_parameter": 1.6, "slope_cm-1_per_GPa": 1.1, "kinetic_energy_and_motion": "Lu 95%"}, {"frequency_cm-1": 163, "symmetry": "B2g", "allowed_in": "Raman", "gruneisen_parameter": 1.2, "slope_cm-1_per_GPa": 0.9, "kinetic_energy_and_motion": "Lu 99%"}, {"frequency_cm-1": 165, "symmetry": "B1g", "allowed_in": "Raman", "gruneisen_parameter": 1.7, "slope_cm-1_per_GPa": 1.3, "kinetic_energy_and_motion": "Lu 94%"}, {"frequency_cm-1": 202, "symmetry": "B2u", "allowed_in": "infrared", "gruneisen_parameter": 2.6, "slope_cm-1_per_GPa": 2.4, "kinetic_energy_and_motion": "O 59%, Lu 26%, Al 15%"}, {"frequency_cm-1": 214, "symmetry": "B1u", "allowed_in": "infrared", "gruneisen_parameter": 2.04, "slope_cm-1_per_GPa": 2.0, "kinetic_energy_and_motion": "O 54%, Lu 28%, Al 19%"}, {"frequency_cm-1": 236, "symmetry": "Au", "allowed_in": "neither Raman nor infrared", "gruneisen_parameter": 1.57, "slope_cm-1_per_GPa": 1.7, "kinetic_energy_and_motion": "O 66%, Al 29%"}, {"frequency_cm-1": 242, "symmetry": "B3u", "allowed_in": "infrared", "gruneisen_parameter": 1.56, "slope_cm-1_per_GPa": 1.7, "kinetic_energy_and_motion": "O 46%, Lu 30%, Al 23%"}, {"frequency_cm-1": 268, "symmetry": "B2u", "allowed_in": "infrared", "gruneisen_parameter": 1.14, "slope_cm-1_per_GPa": 1.4, "kinetic_energy_and_motion": "Al 56%, O 42%"}, {"frequency_cm-1": 291, "symmetry": "B1g", "allowed_in": "Raman", "gruneisen_parameter": 1.33, "slope_cm-1_per_GPa": 1.8, "kinetic_energy_and_motion": "O 99%"}, {"frequency_cm-1": 295, "symmetry": "Ag", "allowed_in": "Raman", "gruneisen_parameter": 1.28, "slope_cm-1_per_GPa": 1.7, "kinetic_energy_and_motion": "O 94%"}, {"frequency_cm-1": 334, "symmetry": "B2g", "allowed_in": "Raman", "gruneisen_parameter": 0.67, "slope_cm-1_per_GPa": 1.0, "kinetic_energy_and_motion": "O 99%"}, {"frequency_cm-1": 348, "symmetry": "B3u", "allowed_in": "infrared", "gruneisen_parameter": 2.06, "slope_cm-1_per_GPa": 3.2, "kinetic_energy_and_motion": "O 54%, Al 45%"}, {"frequency_cm-1": 349, "symmetry": "Au", "allowed_in": "neither Raman nor infrared", "gruneisen_parameter": 1.13, "slope_cm-1_per_GPa": 1.8, "kinetic_energy_and_motion": "Al 82%, O 18%"}, {"frequency_cm-1": 366, "symmetry": "Au", "allowed_in": "neither Raman nor infrared", "gruneisen_parameter": 1.17, "slope_cm-1_per_GPa": 1.9, "kinetic_energy_and_motion": "O 62%, Al 38%"}, {"frequency_cm-1": 367, "symmetry": "Ag", "allowed_in": "Raman", "gruneisen_parameter": 0.89, "slope_cm-1_per_GPa": 1.5, "kinetic_energy_and_motion": "O 100%"}, {"frequency_cm-1": 381, "symmetry": "B1u", "allowed_in": "infrared", "gruneisen_parameter": 1.47, "slope_cm-1_per_GPa": 2.5, "kinetic_energy_and_motion": "O 62%, Al 34%"}, {"frequency_cm-1": 388, "symmetry": "B3u", "allowed_in": "infrared", "gruneisen_parameter": 1.16, "slope_cm-1_per_GPa": 2.0, "kinetic_energy_and_motion": "O 72%, Al 26%"}, {"frequency_cm-1": 392, "symmetry": "B3g", "allowed_in": "Raman", "gruneisen_parameter": 1.38, "slope_cm-1_per_GPa": 2.4, "kinetic_energy_and_motion": "O 98%"}, {"frequency_cm-1": 397, "symmetry": "B1u", "allowed_in": "infrared", "gruneisen_parameter": 0.97, "slope_cm-1_per_GPa": 1.7, "kinetic_energy_and_motion": "O 69%, Al 28%"}, {"frequency_cm-1": 398, "symmetry": "B1g", "allowed_in": "Raman", "gruneisen_parameter": 1.94, "slope_cm-1_per_GPa": 3.5, "kinetic_energy_and_motion": "O 98%"}, {"frequency_cm-1": 420, "symmetry": "B2g", "allowed_in": "Raman", "gruneisen_parameter": 1.3, "slope_cm-1_per_GPa": 2.5, "kinetic_energy_and_motion": "O 99%"}, {"frequency_cm-1": 432, "symmetry": "B2u", "allowed_in": "infrared", "gruneisen_parameter": 1.49, "slope_cm-1_per_GPa": 2.9, "kinetic_energy_and_motion": "Al 63%, O 35%"}, {"frequency_cm-1": 437, "symmetry": "B1u", "allowed_in": "infrared", "gruneisen_parameter": 1.67, "slope_cm-1_per_GPa": 3.3, "kinetic_energy_and_motion": "O 51%, Al 49%; stretches Al–O"}, {"frequency_cm-1": 441, "symmetry": "Ag", "allowed_in": "Raman", "gruneisen_parameter": 1.72, "slope_cm-1_per_GPa": 3.4, "kinetic_energy_and_motion": "O 98%"}, {"frequency_cm-1": 443, "symmetry": "B3u", "allowed_in": "infrared", "gruneisen_parameter": 1.65, "slope_cm-1_per_GPa": 3.3, "kinetic_energy_and_motion": "O 51%, Al 46%; stretches Al–O"}, {"frequency_cm-1": 449, "symmetry": "B2u", "allowed_in": "infrared", "gruneisen_parameter": 1.92, "slope_cm-1_per_GPa": 3.9, "kinetic_energy_and_motion": "Al 51%, O 49%; stretches Al–O"}, {"frequency_cm-1": 450, "symmetry": "B3u", "allowed_in": "infrared", "gruneisen_parameter": 1.58, "slope_cm-1_per_GPa": 3.2, "kinetic_energy_and_motion": "O 52%, Al 46%"}, {"frequency_cm-1": 451, "symmetry": "Au", "allowed_in": "neither Raman nor infrared", "gruneisen_parameter": 1.62, "slope_cm-1_per_GPa": 3.3, "kinetic_energy_and_motion": "O 63%, Al 36%; stretches Al–O"}, {"frequency_cm-1": 464, "symmetry": "B1g", "allowed_in": "Raman", "gruneisen_parameter": 2.46, "slope_cm-1_per_GPa": 5.2, "kinetic_energy_and_motion": "O 100%; stretches Al–O"}, {"frequency_cm-1": 468, "symmetry": "Ag", "allowed_in": "Raman", "gruneisen_parameter": 1.79, "slope_cm-1_per_GPa": 3.8, "kinetic_energy_and_motion": "O 100%; stretches Al–O"}, {"frequency_cm-1": 468, "symmetry": "B3g", "allowed_in": "Raman", "gruneisen_parameter": 2.64, "slope_cm-1_per_GPa": 5.6, "kinetic_energy_and_motion": "O 100%; stretches Al–O"}, {"frequency_cm-1": 487, "symmetry": "B2u", "allowed_in": "infrared", "gruneisen_parameter": 1.33, "slope_cm-1_per_GPa": 2.9, "kinetic_energy_and_motion": "Al 89%; stretches Al–O"}, {"frequency_cm-1": 487, "symmetry": "Au", "allowed_in": "neither Raman nor infrared", "gruneisen_parameter": 1.41, "slope_cm-1_per_GPa": 3.1, "kinetic_energy_and_motion": "Al 90%; stretches Al–O"}, {"frequency_cm-1": 498, "symmetry": "B1u", "allowed_in": "infrared", "gruneisen_parameter": 1.36, "slope_cm-1_per_GPa": 3.1, "kinetic_energy_and_motion": "O 59%, Al 41%; stretches Al–O"}, {"frequency_cm-1": 511, "symmetry": "B1u", "allowed_in": "infrared", "gruneisen_parameter": 1.58, "slope_cm-1_per_GPa": 3.6, "kinetic_energy_and_motion": "Al 81%, O 18%; stretches Al–O"}, {"frequency_cm-1": 546, "symmetry": "B3g", "allowed_in": "Raman", "gruneisen_parameter": 1.12, "slope_cm-1_per_GPa": 2.8, "kinetic_energy_and_motion": "O 100%"}, {"frequency_cm-1": 555, "symmetry": "B3u", "allowed_in": "infrared", "gruneisen_parameter": 1.18, "slope_cm-1_per_GPa": 3.0, "kinetic_energy_and_motion": "Al 50%, O 48%; stretches Al–O"}, {"frequency_cm-1": 562, "symmetry": "B2g", "allowed_in": "Raman", "gruneisen_parameter": 1.0, "slope_cm-1_per_GPa": 2.5, "kinetic_energy_and_motion": "O 100%"}, {"frequency_cm-1": 567, "symmetry": "Ag", "allowed_in": "Raman", "gruneisen_parameter": 1.08, "slope_cm-1_per_GPa": 2.8, "kinetic_energy_and_motion": "O 100%"}, {"frequency_cm-1": 588, "symmetry": "B1u", "allowed_in": "infrared", "gruneisen_parameter": 0.79, "slope_cm-1_per_GPa": 2.1, "kinetic_energy_and_motion": "O 72%, Al 26%"}, {"frequency_cm-1": 600, "symmetry": "B2g", "allowed_in": "Raman", "gruneisen_parameter": 0.94, "slope_cm-1_per_GPa": 2.6, "kinetic_energy_and_motion": "O 100%"}, {"frequency_cm-1": 602, "symmetry": "B2u", "allowed_in": "infrared", "gruneisen_parameter": 1.98, "slope_cm-1_per_GPa": 5.4, "kinetic_energy_and_motion": "O 93%; stretches Al–O"}, {"frequency_cm-1": 606, "symmetry": "Au", "allowed_in": "neither Raman nor infrared", "gruneisen_parameter": 2.49, "slope_cm-1_per_GPa": 6.8, "kinetic_energy_and_motion": "O 84%, Al 16%; stretches Al–O"}, {"frequency_cm-1": 631, "symmetry": "B3u", "allowed_in": "infrared", "gruneisen_parameter": 1.59, "slope_cm-1_per_GPa": 4.5, "kinetic_energy_and_motion": "O 95%; stretches Al–O"}, {"frequency_cm-1": 633, "symmetry": "Au", "allowed_in": "neither Raman nor infrared", "gruneisen_parameter": 1.85, "slope_cm-1_per_GPa": 5.3, "kinetic_energy_and_motion": "O 93%; stretches Al–O"}, {"frequency_cm-1": 649, "symmetry": "B2u", "allowed_in": "infrared", "gruneisen_parameter": 2.09, "slope_cm-1_per_GPa": 6.1, "kinetic_energy_and_motion": "O 92%; stretches Al–O"}, {"frequency_cm-1": 661, "symmetry": "B1u", "allowed_in": "infrared", "gruneisen_parameter": 1.44, "slope_cm-1_per_GPa": 4.3, "kinetic_energy_and_motion": "O 94%; stretches Al–O"}, {"frequency_cm-1": 673, "symmetry": "B1g", "allowed_in": "Raman", "gruneisen_parameter": 1.54, "slope_cm-1_per_GPa": 4.7, "kinetic_energy_and_motion": "O 98%; stretches Al–O"}, {"frequency_cm-1": 683, "symmetry": "B3u", "allowed_in": "infrared", "gruneisen_parameter": 0.87, "slope_cm-1_per_GPa": 2.7, "kinetic_energy_and_motion": "O 59%, Al 41%"}, {"frequency_cm-1": 697, "symmetry": "B2g", "allowed_in": "Raman", "gruneisen_parameter": 1.37, "slope_cm-1_per_GPa": 4.3, "kinetic_energy_and_motion": "O 100%; stretches Al–O"}, {"frequency_cm-1": 728, "symmetry": "B3g", "allowed_in": "Raman", "gruneisen_parameter": 1.49, "slope_cm-1_per_GPa": 4.9, "kinetic_energy_and_motion": "O 100%; stretches Al–O"}], "bulk_modulus_GPa": 221, "percent_change_of_axes_for_1_percent_of_volume": {"a": 0.34, "b": 0.35, "c": 0.31}}, "ground_state": {"method": "r²SCAN", "program": "dft", "energy_above_hull_meV_per_atom": 8, "magnetic_order": "none"}, "notes_on_the_results": {"notes": ["A separate calculation of its harmonic spectrum, by frozen waves, found no imaginary mode at its own wavevectors.", "The remaining notes are on the crystal's structure and ground state.", "Learned potentials relaxed some other structures of this formula and put them higher, and DFT didn't calculate them, so one may still be lower."]}, "run_times": {"this_property": ["r²SCAN relaxation in a fixed cell, 6 runs (20 atoms, 200 k-points): from 13 s (2 steps) to 18 s (4 steps) on 16 vCPUs, summing to 91 s.", "r²SCAN DFPT Γ-point phonons with their ground state, 3 runs (20 atoms, 54 k-points): 31 to 33 s each on 16 vCPUs (AMD EPYC), summing to 96 s.", "Together these used 50 vCPU-minutes."]}}